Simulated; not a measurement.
{"formula": "SnGe3O8", "space_group": "Immm", "property": "point defect", "of": {"defect": "F on O's site", "site": ["O", "4j", 0.5, 0, 0.3107]}, "method": {"name": "HSE06 supercell at one k-point, with the atoms relaxed from where r²SCAN left them after a search in PBEsol, and corrected for its size, with r²SCAN's changes of energy in a larger supercell of 252 atoms", "program": "VASP 6.6.1, with our DFT code for the band gap and the permittivities, and pydefect 0.10.1 for the correction", "known_error": "Twenty donors' levels were 0.13 eV from measured ones on average, but the eight deeper than 0.1 eV were 0.3 off and the worst 1.2; those tests had no larger supercell and no relaxation in the hybrid."}, "notes": ["Only the nearest neighbours are listed, so longer bonds may be left out. An element's sites are numbered in the order in which the structure lists them.", "The remaining notes are on the crystal's structure and ground state.", "The gap of an oxide of Zn, Cd, In or tetravalent Sn in r²SCAN is often half the real one."], "caution": "Some of these results are doubtful; see the notes after them.", "structure": {"cell": {"a": 5.914, "b": 6.322, "c": 6.424}, "sites": [["Sn", "2a", 0, 0, 0], ["Ge", "2b", 0, 0.5, 0.5], ["Ge", "4f", 0.2527, 0.5, 0], ["O", "4i", 0, 0, 0.3144], ["O", "4j", 0.5, 0, 0.3107], ["O", "8n", 0.2667, 0.1998, 0]], "relaxed_in": "r²SCAN", "starting_structure": "an ordered model of a disordered alloy, made by putting other elements into a structure from the Materials Project or the Crystallography Open Database and relaxing it with the learned potential PET-OMat"}, "values": {"host_band_gap_eV": 3.3, "stable_charges": [1, 0], "further_charges_may_be_stable": true, "transition_levels": [{"charges": "+1/0", "above_valence_band_eV": 3.28, "below_conduction_band_eV": 0.02, "kind": "shallow donor"}]}, "ground_state": {"method": "r²SCAN", "program": "our DFT code", "energy_above_hull_meV_per_atom": 42, "magnetic_order": "none"}, "notes_on_the_results": {"notes": ["Charges from +1 to −1 were calculated, in a supercell of 96 atoms whose images lie 10.8 Å apart. There, at one mean-value k-point, away from Γ, VASP relaxed 25 defect structures with PBEsol, and then, with r²SCAN, the best at each charge that the defect held. A relaxation stops, often at its first step in the second functional, once it is predicted to gain under 4 meV more in the first or 8 meV in the second, and that gain is counted. One that runs out of steps may have up to 50 meV left. The size correction (after Kumagai and Oba) uses a static permittivity of 10.8 to 19.6 by axis. Each of three sites of O had its own search through the charges. The numbers here are for the site O2, on which the defect costs least in r²SCAN, to within 0.05 eV, at a charge of +1.", "VASP then relaxed the perfect cell and two of the defect's structures in HSE06, on the same lattice. The perfect cell's atoms hardly moved. The valence-band top is the perfect cell's highest level, moved by r²SCAN's step from its k-point to the true top. The gap of 3.30 eV is HSE06's by our DFT code on r²SCAN's structure, plus the 0.02 eV by which relaxing widened it at the cell's k-point. These values leave out spin–orbit coupling, which hardly changes the ground state's gap.", "With r²SCAN, VASP also relaxed the states that are stable or nearly so in a larger supercell, of 252 atoms whose images lie 14.1 Å apart, and corrected them likewise. That changed their energies by −0.02 eV at +1. HSE06 wasn't run in that cell, and its energies at those charges are given the same changes.", "As the Fermi level rises through the gap, the defect's charge goes from +1 to 0. (+1/0) is shallow: no deeper state of its electron was found, and a hydrogen-like model with a calculated band mass of 0.25 free-electron masses binds it by roughly 0.017 eV. No negative state was found to be stable in the gap.", "Counting from the valence-band top, the study from r²SCAN's energies, in HSE06's gap of 3.28 eV on r²SCAN's structure, has (+1/0) shallow, about 0.017 eV from the conduction-band bottom by a hydrogen-like model.", "At a charge of +1, it has 3 Ge at 2.07 to 2.20 Å and 1 O at 2.40 Å, where O had 3 Ge at 1.93 to 2.00 Å and 1 O at 2.42 Å.", "In HSE06 some of the charge is in a band at a charge of 0, so that state is left out.", "The defect's own relaxation in HSE06 gained 0.01 eV at +1.", "At a charge of −1 the extra electrons spread widely from each of the search's usual starting structures that settled in PBEsol, whose conduction band lies too low. So four distorted starting structures were relaxed again at a k-point where that band lies 0.73 eV higher. None gave a settled structure with those electrons localised in the gap. A DX centre isn't ruled out.", "The levels on the other sites are only for information, and are from r²SCAN's energies in the first supercell, counted from HSE06's valence-band top. On O1 it costs 0.05 eV more in mid-gap, and has (+1/0) shallow, about 0.017 eV from the conduction-band bottom by a hydrogen-like model. On O3 it costs 0.31 eV more in mid-gap, and has (+1/0) shallow, about 0.017 eV from the conduction-band bottom by a hydrogen-like model.", "These further numbers aren't settled. A state at a charge of 0 isn't counted, since some of the charge is in a band. If it is counted, then by HSE06's own states, at +1 and 0, (+1/0) lies 0.74 eV inside the conduction band. The energy of so spread an electron depends on the cell. At its one k-point, the perfect crystal's lowest empty level lies 1.05 eV above the conduction-band bottom, and the electron gains up to 0.14 eV by exchange with itself.", "A shallow level's depth isn't the hybrid's own, since the model takes its mass and permittivity from the study in r²SCAN. HSE06 often makes so wide a gap too narrow, by a few tenths of an eV or, in the widest, by over 2 eV, so levels may lie further from one edge or both than is given, and one just inside the true gap may be missed."]}, "run_times": {"this_property": ["Our DFT code, r²SCAN single point (12 atoms, 72 k-points): 5 s on 4 vCPUs (Intel Xeon 6975P-C).", "Our DFT code, HSE06 single point (12 atoms, 108 k-points): 17 s on 16 vCPUs (AMD EPYC).", "Our DFT code, r²SCAN single point with band energies (12 atoms, 192 k-points, bands at 4 k-points): 6 s on 4 vCPUs (AMD EPYC 9R45).", "Our DFT code, r²SCAN DFPT Γ-point phonons, permittivity and Born charges with their ground state (12 atoms, 5×5×5 k-mesh, further k-points of its own for the field's response): 95 s on 4 vCPUs (Intel Xeon 6975P-C).", "pydefect, finite-size charge corrections, 29 runs: 2 to 3 s each on 4 vCPUs (AMD EPYC), summing to 66 s.", "Its runs, timed or not, include those on the perfect crystal, and the semilocal search for the defect's structures."]}}